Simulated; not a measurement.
{"material": "amorphous Si₀.₆Pr₀.₄O₁.₈ on GaN", "family": "amorphous insulators on GaN and silicon carbide", "design": {"channel": "GaN", "host": "Si", "guest": "Pr", "share": 0.4, "nitrogen": 0}, "what": "band alignment of amorphous Si₀.₆Pr₀.₄O₁.₈ on GaN(0001)", "method": "The line-up is the mean of 10 stacks in r²SCAN, and the insulator's edges are the median of 6 vibrating cells in dielectric-dependent PBE0. All were quenched with the learned potential PET-MAD. The channel's edges are HSE06's, with spin–orbit coupling. The code is our DFT code, but for the channel's lattice and spin–orbit shift and the permittivity, which are VASP's. The interfaces are abrupt, with no interlayer. A stack has a gap if r²SCAN gives it over 0.3 eV at its one k-point. The others are averaged in, and the barriers are unsound if they are the majority. The optical permittivity is from r²SCAN in VASP.", "check_against_measurements": {"summary": "Barriers for holes were compared with 18 photoemission values from three groups, mostly of simple oxides on GaN. A change of insulator within one group's values was 0.63 eV off, against 1.03 eV for predicting no change, but among the metal oxides alone it was hardly better than predicting no change. Barriers for electrons failed the same check (1.6 eV off, no better than no change), and oxynitrides, the interface's own dipole and the other properties are unchecked.", "properties": {"barrier for holes": {"bar": "missed, with an error in a change of 0.63 eV, where 0.5 was allowed and predicting no change gives 1.03", "least_change_taken_as_resolved": "0.65 eV"}}, "failed": {"barrier for electrons": "an error in a change of 1.63 eV, against a bar of 0.50 and 1.60 for predicting no change"}}, "known_limit": "Against 12 measured cases on GaN and SiC, ten of this method's conduction edges were within about 0.8 eV, as often high as low. MgO's was about 3 eV too low, and that of an oxide of Al and Ti 1.5 eV too high. So a change in the barrier for electrons between insulators was no better than predicting none. Where our DFT code holds a lanthanide's 4f shell in the core, it uses pslibrary's PAW files with an added f projector. That projector was set by agreement with VASP, so a repeat in VASP isn't wholly independent.", "caveats": ["The learned potential treated Pr as La. DFT has Pr with its 4f shell in the core, so the edges leave out any 4f levels.", "By our own rule, a cell is partly crystallised if its cations' strongest Bragg peak is over half a perfect crystal's. Glassy ones have 0.15 to 0.4 of it, and some lie between.", "The hybrid's gaps of these glasses can miss those of real films by about 2 eV either way. Silica's is 9.9 eV against a measured 8.9 (Afanas'ev and Stesmans, 2000), and MgO's barriers on GaN are 2.3 eV for holes and 0.1 for electrons, against a measured 1.2 and 2.8 (Supardan and colleagues, 2019)."], "against_photoemission": "This very pair wasn't compared. In the check's SiO₂ on GaN, the barrier for holes is within 0.1 eV of the median of 2 series of measurements (whose values span 1.2 eV). This design may miss by another amount.", "percent_of_stacks_with_a_gap": 100.0, "channel_gap_ev": 3.154, "values": {"electron_barrier_ev": 2.845, "hole_barrier_ev": 1.194, "insulator_gap_ev": 7.193, "density_g_cm3": 4.162, "optical_permittivity": 2.95}, "standard_errors_of_sampling": {"electron_barrier_ev": 0.151, "hole_barrier_ev": 0.146, "insulator_gap_ev": 0.12, "density_g_cm3": 0.044, "optical_permittivity": 0.02}, "partly_crystallised_but_counted_with_the_rest": {"stacks": "0 of 10", "cells_of_the_glass": "0 of 6"}, "definitions": "The barrier for holes is the channel's valence edge less the insulator's, and that for electrons is the insulator's conduction edge less the channel's. By our own rule, the glass's valence edge passes over one filled level for every 20 anions, which in oxides usually puts it 0.2 to 0.7 eV under the highest, and with nitrogen can put it further. Its conduction edge passes over up to as many empty levels that are spread over fewer than ten atoms.", "run_times": ["r²SCAN and HSE06 on the channel's crystal in our DFT code (4 atoms): 11 s on 16 vCPUs (Intel Xeon).", "melt, quench and vibrations of the glass with PET-MAD, 6 runs (112 atoms): 1,250 to 3,687 s each on 4 vCPUs (AMD EPYC, Intel Xeon).", "r²SCAN relaxation of the glass in our DFT code, 6 runs (112 atoms): 266 to 708 s each on 16 vCPUs (Intel Xeon).", "levels of the glass in our DFT code, once with HSE06 and twice with dielectric-dependent PBE0, 6 runs (112 atoms): 241 to 460 s each on 16 vCPUs (AMD EPYC, Intel Xeon).", "melt and quench of the insulator on the channel with PET-MAD, 10 runs (289 atoms): 926 to 1,959 s each on 16 vCPUs (AMD EPYC, Intel Xeon).", "r²SCAN relaxation of the stack in our DFT code, 10 runs (379 atoms): 460 to 1,160 s each on 16 vCPUs (AMD EPYC, Intel Xeon)."]}